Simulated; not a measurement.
{"formula": "MnAu4Zn", "space_group": "C2/m", "property": "relaxed structure and formation energy", "method": {"name": "r²SCAN", "program": "dft", "known_error": "On magnetic metals in our tests, it missed measured formation enthalpies by 0.08 eV per atom and volumes by 2% on average. Its competing phases and elements may have used any of our builds. Put on one zero, their energies agreed within 0.13 meV per atom in nine of ten, but about one magnetic run in fifty ended in another state."}, "notes": ["A learned potential took the relaxation's first steps, and DFT finished it. No distortion of lower symmetry was looked for, except any that an order of spins or orbitals brings, so the crystal may be unstable against one.", "The values with spin–orbit coupling rest on a further run, with no atom moved and the spins started along c. All the others leave it out.", "The hull is built from a list of measured and predicted phases of these elements, in the same method. Most of those were relaxed by a learned potential and then loosely by DFT, which in a few left the potential's cell as it was.", "In our tests the cohesive energies of 22 transition metals missed by 0.4 eV per atom on average, and a compound carries its elements' errors in proportion.", "The states at the Fermi level are averaged over about 0.1 eV.", "A label such as Au1 counts that element's sites, in the structure's order.", "The formation energy is relative to antiferromagnetic δ-Mn (lower in r²SCAN than its usual form), fcc Au and hcp Zn.", "Our list of phases has no other structure of this formula, so none was compared.", "r²SCAN can give a metal moments that are too large, or that the real one lacks, and can choose the wrong order."], "caution": "Some of these results are doubtful; see the notes after them.", "values": {"formation_energy_eV_per_atom": -0.218, "energy_above_hull_meV_per_atom": 21, "cohesive_energy_eV_per_atom": 3.28, "band_gap_eV": 0.0, "states_at_fermi_level_per_eV_per_atom": 0.3, "unenhanced_sommerfeld_coefficient_mJ_per_K2_per_mol_of_atoms": 0.7, "density_g_per_cm3": 15.19, "volume_Å3_per_atom": 16.55, "magnetic_order": "antiferromagnetic", "kind_of_order_is_decided_in_this_method": true, "net_moment_μB_per_formula_unit": 0.0, "formation_energy_with_spin_orbit_eV_per_atom": -0.225, "band_gap_with_spin_orbit_eV": 0.0, "states_at_fermi_level_with_spin_orbit_per_eV_per_atom": 0.3, "dimensions_of_bonding": 3, "is_polar": false, "nearest_neighbours_Å": {"Au–Zn": 2.74, "Mn–Au": 2.74}, "neighbours": {"Mn": "10 Au (4 at 2.74, 4 at 2.75 and 2 at 3.11 Å) and 2 Zn at 3.15 Å", "Au1": "2 Zn at 2.74 Å, 3 Mn (2 at 2.75 and 1 at 3.11 Å) and 7 Au at 2.87 to 3.15 Å", "Au2": "2 Mn at 2.74 Å, 3 Zn (2 at 2.74 and 1 at 3.12 Å) and 7 Au at 2.86 to 3.15 Å", "Zn": "10 Au (8 at 2.74 and 2 at 3.12 Å) and 2 Mn at 3.15 Å"}, "lowest_mixture_of_other_formulas": [{"formula": "MnAu2", "space_group": "I4/mmm", "share_of_atoms": 0.5, "formation_energy_eV_per_atom": -0.299, "structure_is_from": "the Materials Project"}, {"formula": "Au5Zn3", "space_group": "Ibam", "share_of_atoms": 0.333, "formation_energy_eV_per_atom": -0.192, "structure_is_from": "the Materials Project"}, {"formula": "Au3Zn", "space_group": "Cmce", "share_of_atoms": 0.167, "formation_energy_eV_per_atom": -0.149, "structure_is_from": "the Materials Project"}], "energy_above_that_mixture_meV_per_atom": 21}, "structure": {"cell": {"a": 4.687, "b": 9.095, "c": 4.679, "beta": 95.37}, "sites": [["Mn", "2a", 0, 0, 0], ["Au", "4g", 0, 0.3425, 0], ["Au", "4h", 0, 0.1571, 0.5], ["Zn", "2d", 0, 0.5, 0.5]], "relaxed_in": "r²SCAN", "before_relaxation": {"source": "a calculated one from the Alexandria database", "space_group": "C2/m", "cell": {"a": 4.755, "b": 9.13, "c": 4.738, "beta": 98.82}, "sites": [["Mn", "2a", 0, 0, 0], ["Au", "4g", 0, 0.3417, 0], ["Au", "4h", 0, 0.1572, 0.5], ["Zn", "2d", 0, 0.5, 0.5]]}}, "notes_on_the_results": {"notes": ["A non-collinear magnetic order, of which none was calculated, is likely to be lower.", "In its magnetic order, a distortion shifts atoms by up to 0.03 Å, which is averaged out in the structure that is given.", "Its electrons could fill whole bands, but these overlap the next by at least 1.75 eV."]}, "run_times": {"relaxation_and_ground_state": ["The learned potential PET-OMat, first guess at the structure, which DFT may not use (6 atoms): 11 s on 4 vCPUs (AMD EPYC).", "r²SCAN single point, 4 runs (6 atoms, spin-polarised): from 12 s (90 k-points) to 24 s (480 k-points, light settings) on 4 vCPUs (AMD EPYC), summing to 78 s.", "r²SCAN single point, 14 runs (spin-polarised): from 9 s (6 atoms, 540 k-points, light settings) to 1.7 min (24 atoms, 288 k-points) on 16 vCPUs (AMD EPYC), summing to 7.5 min.", "r²SCAN relaxation, 5 runs (spin-polarised): from 26 s (12 atoms, 192 k-points, 6 steps) to 5.1 min (24 atoms, 288 k-points, 7 steps) on 16 vCPUs (AMD EPYC), summing to 8.2 min.", "r²SCAN single point with band energies (24 atoms, 288 k-points, bands at 361 k-points, spin-polarised): 4.7 min on 16 vCPUs (AMD EPYC).", "r²SCAN single point with density of states (24 atoms, 64 k-points, 512-point k-mesh for the density of states, spin-polarised): 1.9 min on 16 vCPUs (AMD EPYC).", "r²SCAN+SOC single point with density of states (24 atoms, 64 k-points, 512-point k-mesh for the density of states): 7.1 min on 16 vCPUs (AMD EPYC).", "Together these used 8.0 vCPU-hours."]}}